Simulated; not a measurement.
{"formula": "Ca2ZnSi2O7", "space_group": "P-42_1m", "property": "elastic stiffness", "method": {"name": "r²SCAN, from the stresses under strains of about 1% with the atoms relaxed, at 0 K", "program": "dft", "known_error": "In our tests of r²SCAN on semiconductors and insulators without moments, the bulk modulus was typically 6% from the measured one (167 crystals), and the shear modulus 4%, mostly too high (57)."}, "notes": ["The constants are the independent ones, in Voigt's notation, with x along a and y in the plane of a and b.", "The first three moduli are a polycrystal's, as Hill's means of Reuss's and Voigt's bounds, and they give the sound speeds and the Debye temperature. The hydrostatic bulk modulus is a single crystal's, in the limit of zero pressure. The minimum conductivity is Cahill's estimate of what vibrations alone would carry in the same solid fully disordered, at high temperature, and isn't the crystal's.", "An elastically stable crystal can still have unstable vibrations.", "The remaining notes are on the crystal's structure and ground state.", "The gap in r²SCAN is typically 20 to 30% too narrow, by our tests."], "structure": {"cell": {"a": 7.81, "c": 4.991}, "sites": [["Ca", "4e", 0.1679, 0.6679, 0.4964], ["Zn", "2a", 0, 0, 0], ["Si", "4e", 0.359, 0.859, 0.066], ["O", "2c", 0, 0.5, 0.8167], ["O", "4e", 0.3585, 0.8585, 0.7459], ["O", "8f", 0.0824, 0.1852, 0.7797]], "relaxed_in": "r²SCAN", "starting_structure": "a measured one from the Crystallography Open Database"}, "values": {"bulk_modulus_GPa": 100, "shear_modulus_GPa": 39.7, "young_modulus_GPa": 105, "poisson_ratio": 0.32, "elastically_stable": true, "elastic_constants_GPa": {"C11": 160, "C12": 93.4, "C13": 57.2, "C33": 167, "C44": 28.0, "C66": 61.6}, "density_g_per_cm3": 3.42, "hydrostatic_bulk_modulus_GPa": 99.8, "bulk_modulus_bounds_GPa": [99.8, 100], "shear_modulus_bounds_GPa": [37.3, 42.2], "universal_anisotropy_index": 0.67, "bulk_over_shear_modulus": 2.52, "young_moduli_along_x_y_z_GPa": [102, 102, 142], "linear_compressibilities_along_x_y_z_per_TPa": [3.07, 3.07, 3.88], "longitudinal_sound_speed_km_per_s": 6.69, "transverse_sound_speed_km_per_s": 3.41, "mean_sound_speed_km_per_s": 3.82, "debye_temperature_K": 487, "minimum_lattice_thermal_conductivity_W_per_m_K": 1.4}, "measured": ["Measured: density 3.42 g/cm³ (hardystonite, calculated from X-ray cell).", "Measured: density 3.357 g/cm³ (hardystonite, X-ray).", "Measured: density 3.4 g/cm³ (hardystonite, natural mineral, from specific gravity)."], "ground_state": {"method": "r²SCAN", "program": "dft", "energy_above_hull_meV_per_atom": 8, "magnetic_order": "none"}, "run_times": {"this_property": ["r²SCAN relaxation in a fixed cell for the elastic constants, 4 runs (24 atoms, 72 k-points): from 25 s (5 steps) to 60 s (8 steps) on 16 vCPUs (AMD EPYC), summing to 3.0 min.", "r²SCAN relaxation in a fixed cell for the elastic constants (24 atoms, 72 k-points, 8 steps): 13 s on one H100 GPU.", "Together these used 47 vCPU-minutes and 13 s of an H100."]}}